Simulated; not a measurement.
{"property": "core-level binding energies and their shifts (XPS)", "surface": "hydroxylated monoclinic HfO₂(-111), with 2.3 terminal OH and 2.3 bridging OH per nm²", "species": "COS (carbonyl sulfide), after a reaction on the surface. It has become CHO2S (with OH from the slab, bonded to the surface's Hf). Within the slab 1 Hf–O bond opened.", "structure_from": "r²SCAN+rVV10 in our DFT code relaxed it, after a search with a learned potential. That search was for the whole adsorbate and met this product on the way, so other products may lie lower, and the barrier to it wasn't calculated. In that functional it lies at -0.82 eV from the clean slab and the free adsorbate.", "series": ["Core levels of the products of the adsorption of COS on hydroxylated crystalline oxides, changing the oxide", "Core levels of the products of the adsorption of COS on the metals, nitrides and oxides that meet in selective deposition, changing the surface", "Core levels of the products of the adsorption of COS on monoclinic HfO₂(-111), changing how the surface is ended"], "slab": "The slab was cut from the bulk crystal, with 3 trilayers, of which the lowest is held. Water was split on it, at places that were sought with the learned potential PET-MAD and ranked in r²SCAN+rVV10. Its back has the same ending, which is held too. Here its cell has 12 H, 79 O, 36 Hf, C and S in all, on 1.31 nm², which makes 0.76 of the added species per nm². A terminal OH can lean over to bridge two Hf at almost no change of energy, so an adsorbate can move it. On the like face of ZrO₂ every OH is bridging.", "definition": "A binding energy is the energy that takes one electron out of that atom's core shell, with the other electrons relaxed and the nuclei held, as in the main line of an X-ray photoelectron spectrum (XPS). It counts from the clean face's vacuum level, with the substrate's own lines held where they are on the clean face, as spectra are aligned in practice. A measured spectrum counts from the sample's Fermi level, and so lies several eV lower, so it's the distances between the lines here, the substrate's included, that compare with one. A shift is this line less the other, so that a positive one is a higher binding energy. Its initial-state part is the change in the depth of the shell's Kohn–Sham level without a hole, and its final-state part is the rest, which is negative where the hole is better screened. Satellites, multiplets and vibrations are left out.", "method": "Plane-wave PAW DFT in VASP 6.6.1, in r²SCAN, HSE06 and PBEsol, all on that one structure, with a cutoff of 450 eV, real-space projectors, Gaussian smearing of 0.05 eV, the Γ point, and the Coulomb kernel cut off across the vacuum. The PAW files are H, O, Hf_sv_GW, C and S_GW. Each energy is the difference of two self-consistent total energies, with and without the hole (ΔSCF). The hole is spherical and has no spin, and the rest of the core is frozen. The runs have no spin. The electron leaves the slab. Our own classical correction turns the thin slab, with a hole in every cell, into a thick solid with one hole. It treats the hole as a charge in a layered dielectric (after Komsa and Pasquarello, Phys. Rev. Lett. 110, 095505, 2013), whose permittivity is the slab's own answer to a field in r²SCAN. With a hole the bands' fillings are held, with few or no empty bands, so VASP's warnings of too few bands and of their order are expected. The energy is minimised until a step gains under 3 meV, or for at most 16 steps (twice, if those still gain over 30), in PBEsol from the ground state's orbitals, and then in each other functional from the last one's. That aims at the state which grows out of the ground state, though where the hole pulls an empty level down, electrons can drift into it. Charges are Bader's, from critic2, and count the hole's own. They're only a rough guide to a shift, since a hole makes its atom's basin swell, and the border between two atoms of one element moves easily. So a species' gain of Bader electrons overstates what the hole draws from the slab, most of all where its atom is bonded to the surface. A bond here is a distance within about 0.4 Å of the sum of two covalent radii.", "scale": "The calculation gives only differences, so each functional is made to match one measured line of each element, which no shift depends on: S 2p3/2 at 170.2 eV in H2S gas (as given by Jolly, 1980); O 1s at 539.9 eV in H2O gas (as given by Ozaki et al., 2016); C 1s at 290.84 eV in CH4 gas (as given by Wang and Chong, 2025); Hf 4f7/2 at 14.2 eV from the Fermi level in hafnium (as given by the X-Ray Data Booklet), with HSE06 made to match r²SCAN on HfCl4 gas instead. ", "known_errors": "Our lab check was on OH, water and small molecules on oxides, half of them on TiO₂. r²SCAN missed 14 measured shifts between two lines of one element in one sample by 0.30 eV on average, or 11% of their mean size (HSE06 by 0.31 eV and PBEsol by 0.29 eV), and by 1.1 at most, and had the right sign in 14 of the 14 of 0.2 eV or more. It missed 4 distances between lines of unlike elements by 0.34 eV on average, or 0.16% (HSE06 by 0.26 eV and PBEsol by 0.53 eV), and by 0.5 at most. That met our own marks. It had no case like this one, with such a species on this sort of substrate, so these values' errors may be larger. A transition metal's own line in a compound is less sure: r²SCAN missed 6 measured shifts of Ti, Cr, Fe and Co between gases by 0.45 eV on average, or 18% (HSE06 by 0.30 eV). The scale of Hf is set in a metallic crystal, and carries over to other materials less well. On such scales r²SCAN's binding energies of gases were off from measurements by -0.1 to +0.1 eV for Sn, -1.2 to -0.3 eV for Ti, -1.1 to -0.3 eV for Cr, +0.3 to +0.4 eV for Fe and +0.2 to +0.9 eV for Co (at most 0.3%), and no other element was tested. A distance between such a line and another element's has that error too, and shifts between like compounds should be surer. On the molecules by which we chose the PAW files, r²SCAN's shifts differed on average from those of all-electron PySCF, whose whole core relaxes, by 0.29 eV for S (6%; 6 molecules; 0.05 eV in the final-state part alone), 0.03 eV for O (2%; 8 molecules; 0.05 eV in the final-state part alone), 0.05 eV for C (1%; 10 molecules; 0.03 eV in the final-state part alone) and 0.04 eV for Hf (2%; 3 molecules; 0.25 eV in the final-state part alone). In tests on a few insulators and semiconductors, a line moved by 0.03 eV on average and 0.16 at most with the holes twice as far apart, at the same coverage (21 holes, in PBEsol); by 0.03 eV on average and 0.10 at most with a thicker slab (9 holes, in PBEsol); by 0.01 eV on average and 0.08 at most with a finer k-mesh (15 holes, in PBEsol); by 0.03 eV on average and 0.13 at most with a cutoff of 600 eV and exact projectors (9 holes, in r²SCAN). Between our thin slabs of one compound, the distance of the substrate's own lines from each other varies by up to about 0.4 eV (0.7 in SrTiO₃). No shift of a surface species from a free molecule was checked against measurements, and such a one also has the error of the face's vacuum level. The lines are for this coverage, and include the field of the species in the other cells. In three PBEsol tests outside metals, a quarter of the coverage moved a line by 0.14 to 0.37 eV, or 14 to 27% of the species' change to the vacuum level. A line also depends on its structure: bonds 0.02 Å shorter moved one molecule's Hf 4f by 0.22 eV.", "substrate": {"about": "Its own lines are of a hole on one atom near the clean slab's middle, which is only 5 Å under its outermost atoms, moved by their initial-state shifts to the mean of that element's atoms there.", "binding_energy_eV": {"Hf 4f7/2": {"r²SCAN": 21.33, "HSE06": 21.31, "PBEsol": 20.97}, "O 1s": {"r²SCAN": 535.2, "HSE06": 535.2, "PBEsol": 535.35}}, "standard_deviation_of_those_atoms'_levels_in_r²SCAN_eV": {"Hf": 0.05, "O": 0.21}, "electronic_permittivity_in_the_slab's_middle_in_r²SCAN": 4.5, "change_of_the_vacuum_level_from_the_clean_face's_in_r²SCAN_eV": -0.22}, "lines": [{"line": "S 2p3/2", "atom": "S1", "which_is": "S in COS, bonded to C, and to Hf of the surface", "atoms_like_it_with_itself": 1, "bond_lengths_ang": {"C": [1.71], "surface Hf": [2.8]}, "height_over_the_clean_face's_outermost_heavy_atom_ang": 0.8, "binding_energy_eV": {"r²SCAN": 167.4, "HSE06": 167.44, "PBEsol": 167.43}, "shifts": [{"from": "free COS's S bonded to C", "eV": {"r²SCAN": -3.29, "HSE06": -3.23, "PBEsol": -3.27}, "initial-state_part_in_r²SCAN_eV": -1.18, "final-state_part_in_r²SCAN_eV": -2.11}], "in_r²SCAN": {"bader_charge_without_and_with_the_hole_e": [-0.2, -0.09], "species'_gain_of_bader_electrons_with_the_hole": 0.34, "correction_for_the_hole's_images_already_included_eV": 2.62}}, {"line": "O 1s", "atom": "O2", "which_is": "O in COS, bonded to C, and to Hf of the surface", "atoms_like_it_with_itself": 1, "bond_lengths_ang": {"C": [1.25], "surface Hf": [2.21]}, "hydrogen_bonds": ["accepted from O, 2.05 Å from the H"], "height_over_the_clean_face's_outermost_heavy_atom_ang": 0.1, "binding_energy_eV": {"r²SCAN": 537.52, "HSE06": 537.51, "PBEsol": 537.52}, "shifts": [{"from": "the substrate's own line", "eV": {"r²SCAN": 2.31, "HSE06": 2.32, "PBEsol": 2.17}, "initial-state_part_in_r²SCAN_eV": 1.41, "final-state_part_in_r²SCAN_eV": 0.9}, {"from": "free COS's O bonded to C", "eV": {"r²SCAN": -2.91, "HSE06": -2.88, "PBEsol": -2.9}, "initial-state_part_in_r²SCAN_eV": -1.15, "final-state_part_in_r²SCAN_eV": -1.76}], "in_r²SCAN": {"bader_charge_without_and_with_the_hole_e": [-1.26, -0.74], "species'_gain_of_bader_electrons_with_the_hole": 0.32, "correction_for_the_hole's_images_already_included_eV": 2.56}}, {"line": "C 1s", "atom": "C3", "which_is": "C in COS, bonded to O and S, and to O of the surface", "atoms_like_it_with_itself": 1, "bond_lengths_ang": {"O": [1.25], "S": [1.71], "surface O": [1.33]}, "height_over_the_clean_face's_outermost_heavy_atom_ang": 1.0, "doubt": "Its energy was slow to settle, probably as electrons drifted into a level that the hole pulls down. So every functional's value may include some or all of that transfer, and a measured line may be split, or lie higher. ", "binding_energy_eV": {"r²SCAN": 294.2, "HSE06": 294.52, "PBEsol": 293.98}, "shifts": [{"from": "free COS's C bonded to O and S", "eV": {"r²SCAN": -1.2, "HSE06": -1.17, "PBEsol": -1.25}, "initial-state_part_in_r²SCAN_eV": 0.84, "final-state_part_in_r²SCAN_eV": -2.04}], "in_r²SCAN": {"bader_charge_without_and_with_the_hole_e": [1.28, 0.26], "species'_gain_of_bader_electrons_with_the_hole": 0.84, "correction_for_the_hole's_images_already_included_eV": 2.6}}, {"line": "Hf 4f7/2", "atom": "Hf4", "which_is": "surface Hf bonded to 6 O, and to O of the species", "atoms_like_it_with_itself": 1, "bond_lengths_ang": {"O": [2.07, 2.13, 2.14, 2.14, 2.15, 2.2], "species O": [2.21]}, "height_over_the_clean_face's_outermost_heavy_atom_ang": -2.0, "binding_energy_eV": {"r²SCAN": 21.51, "HSE06": 21.51, "PBEsol": 21.13}, "shifts": [{"from": "the substrate's own line", "eV": {"r²SCAN": 0.18, "HSE06": 0.2, "PBEsol": 0.15}, "initial-state_part_in_r²SCAN_eV": 0.13, "final-state_part_in_r²SCAN_eV": 0.05}], "in_r²SCAN": {"bader_charge_without_and_with_the_hole_e": [2.65, 2.79], "correction_for_the_hole's_images_already_included_eV": 2.29}}, {"line": "O 1s", "atom": "O5", "which_is": "surface O bonded to H, and to C of the species", "atoms_like_it_with_itself": 1, "bond_lengths_ang": {"H": [0.97], "species C": [1.33]}, "height_over_the_clean_face's_outermost_heavy_atom_ang": 2.2, "binding_energy_eV": {"r²SCAN": 539.34, "HSE06": 539.39, "PBEsol": 539.25}, "shifts": [{"from": "the substrate's own line", "eV": {"r²SCAN": 4.13, "HSE06": 4.19, "PBEsol": 3.9}, "initial-state_part_in_r²SCAN_eV": 2.49, "final-state_part_in_r²SCAN_eV": 1.64}], "in_r²SCAN": {"bader_charge_without_and_with_the_hole_e": [-1.18, -0.76], "correction_for_the_hole's_images_already_included_eV": 2.77}}, {"line": "Hf 4f7/2", "atom": "Hf6", "which_is": "surface Hf bonded to 6 O, and to S of the species", "atoms_like_it_with_itself": 1, "bond_lengths_ang": {"O": [2.07, 2.07, 2.13, 2.14, 2.19, 2.24], "species S": [2.8]}, "height_over_the_clean_face's_outermost_heavy_atom_ang": -1.6, "binding_energy_eV": {"r²SCAN": 21.5, "HSE06": 21.5, "PBEsol": 21.13}, "shifts": [{"from": "the substrate's own line", "eV": {"r²SCAN": 0.17, "HSE06": 0.19, "PBEsol": 0.16}, "initial-state_part_in_r²SCAN_eV": 0.14, "final-state_part_in_r²SCAN_eV": 0.03}], "in_r²SCAN": {"bader_charge_without_and_with_the_hole_e": [2.64, 2.75], "correction_for_the_hole's_images_already_included_eV": 2.33}}], "agreement_of_the_functionals": {"shifts_whose_sign_they_agree_on": 7, "shifts_whose_sign_they_disagree_on": 0, "their_mean_span": "0.10 eV, or 5% of the shifts' mean size"}, "clean_face's_top_atoms'_binding_energies_in_r²SCAN_eV": ["O bonded to H and Hf, 0.0 Å deep: 535.96", "Hf bonded to 7 O, 1.9 Å deep: 21.28", "Hf bonded to 7 O, 2.2 Å deep: 21.59", "O bonded to H and 2 Hf, 0.6 Å deep: 536.22", "O bonded to 3 Hf, 1.3 Å deep: 534.75", "O bonded to 3 Hf, 1.2 Å deep: 535.15", "Hf bonded to 6 O, 1.9 Å deep: 21.52", "O bonded to 4 Hf, 2.8 Å deep: 535.51", "O bonded to 3 Hf, 2.0 Å deep: 534.75", "O bonded to 3 Hf, 1.7 Å deep: 535.11", "O bonded to 3 Hf, 3.2 Å deep: 535.19"], "structure": {"about": "In Å, with z along the outward normal. The atoms with lines are numbered, and the rest of the species and the slab's nearest atoms follow.", "cell_ang": [[11.87, 0.0, 0.0], [-4.945, 11.033, 0.0], [0.0, 0.0, 24.0]], "atoms": ["S1 0.00 0.00 0.00", "O2 -1.55 -2.04 -0.67", "C3 -0.88 -1.45 0.22", "Hf4 -1.43 -1.48 -2.80", "O5 -0.97 -1.98 1.44", "Hf6 1.51 0.06 -2.36", "H -0.40 -1.46 2.02", "H -2.53 -3.83 -0.88", "O 2.52 -0.87 -3.90", "O 2.79 1.63 -2.73", "O -3.41 -2.04 -2.64", "O -1.07 -3.48 -3.43", "O 3.24 -0.74 -1.40", "O -0.24 0.13 -3.59", "O -2.54 0.33 -2.53", "O 0.60 -1.94 -2.28", "O -1.82 -1.47 -4.97", "O 0.48 2.02 -1.99", "H 3.75 0.00 -0.97", "O -3.05 -4.46 -1.39", "Hf 4.25 -1.74 -3.00", "Hf -0.70 -3.33 -5.53", "Hf -4.56 -0.22 -2.69", "Hf -1.32 1.95 -3.00", "Hf 1.71 3.49 -2.73", "Hf -0.54 0.08 -5.77", "Hf 1.04 -3.93 -2.72"]}, "run_times": ["the ground state of a slab in VASP, in PBEsol and then r²SCAN and then HSE06, with its answer to a field (129 atoms): 2,949 s on 16 vCPUs (AMD EPYC).", "a core hole of a slab in VASP, in PBEsol and then r²SCAN and then HSE06, 6 runs (129 atoms): 1,480 to 3,111 s each on 16 vCPUs (AMD EPYC, Intel Xeon)."]}